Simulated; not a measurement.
{"formula": "MoFe2B4", "space_group": "Immm", "property": "orbital make-up of the electronic states", "method": {"name": "r²SCAN, with Löwdin's projections of the states", "program": "our DFT code", "known_error": "In our tests on 61 crystals, our DFT code and VASP agreed within 0.05 eV on a centre and 1 point on a share nine times in ten, but another choice of orbitals often changes a share by 10 to 60% of itself, and typically moves a centre by 0.1 eV, or by 0.3 for an early metal's d and 0.7 for a metal's p."}, "notes": ["Our DFT code projects the states on free atoms' orbitals, made orthogonal by Löwdin's method, and our own script averages over energy, so counts and shares are approximate.", "A shell's centre is the mean energy of the middle 80% of its filled states, over all its element's atoms, and its marks are the means around their 10% and 90% points. Its count includes its share of the bonds, so a formally empty shell has one too.", "Energies are from the Fermi level, and states are counted down to −12 eV, or −17 for Mo 4d and B 2p. A shell may have gaps between its marks, so its centre is a mean and needn't be a level. Weight in a distant band can pull a mark far out, and the centre too.", "Densities of states are of both spins, and are converged to about 5%, except beside narrow peaks and in dips. Those at the Fermi level are averaged over about 0.1 eV, so beside a steep edge they take in its tail.", "The rest of the states lies in shells that aren't named, such as most elements' outer s, or in no orbital, as between the atoms. Most metals' empty p shells aren't projected on, so their neighbours' counts and shares take in part of that weight.", "The remaining notes are on the crystal's structure and ground state.", "r²SCAN puts the magnetic metals Cr, Fe and Co too low in energy beside many of their compounds, so one that has been made can seem unstable, most of all where that element is among its competing phases.", "r²SCAN can give a metal moments that are too large, or that the real one lacks, and can choose the wrong order."], "caution": "The crystal's structure or ground state is in some doubt; see the notes after the results.", "structure": {"cell": {"a": 2.968, "b": 3.103, "c": 12.72}, "sites": [["Mo", "2a", 0, 0, 0], ["Fe", "4j", 0.5, 0, 0.1842], ["B", "4i", 0, 0, 0.4273], ["B", "4j", 0.5, 0, 0.3504]], "relaxed_in": "r²SCAN", "starting_structure": "a calculated one from the Materials Project"}, "values": {"filled_shells": {"Mo 4d": {"electrons_per_atom": 5.1, "centre_eV": -4.48, "lower_mark_eV": -9.8, "upper_mark_eV": -0.8}, "Fe 3d": {"electrons_per_atom": 6.7, "centre_eV": -2.85, "lower_mark_eV": -5.6, "upper_mark_eV": -0.7}, "B 2p": {"electrons_per_atom": 2.6, "centre_eV": -5.96, "lower_mark_eV": -10.6, "upper_mark_eV": -2.6}}, "states_at_the_fermi_level_per_eV_per_atom": 0.31, "mean_states_per_eV_per_atom_in_ranges_from_the_fermi_level": {"−1.5 to 0 eV": 0.47, "−0.3 to 0 eV": 0.37, "0 to 0.3 eV": 0.33, "0 to 1.5 eV": 0.43}, "shares_at_the_fermi_level_percent": {"Fe 3d": 62, "Mo 4d": 25, "B 2p": 10, "the rest": 3}, "states_at_the_fermi_level_per_eV_per_atom_of_its_element": {"Mo 4d": 0.53, "Fe 3d": 0.67, "B 2p": 0.056}}, "ground_state": {"method": "r²SCAN", "program": "our DFT code", "energy_above_hull_meV_per_atom": 30, "magnetic_order": "antiferromagnetic"}, "notes_on_the_results": {"notes": ["Within 1.5 eV of the Fermi level the density of states, per eV and atom and averaged over about 0.1 eV, is highest (0.81) at −0.90 eV. It stays above half of that from −1.43 to −0.58 eV. Within 1.5 eV of the Fermi level it is lowest (0.31) at the Fermi level.", "The remaining notes are on the crystal's structure and ground state.", "In its magnetic order, a distortion strains the crystal by up to 0.2%, which is averaged out in the structure that is given."]}, "run_times": {"this_property": ["Our DFT code, r²SCAN single point with density of states (14 atoms, 864 k-points, 5,819-point k-mesh for the density of states, spin-polarised): 1.9 min on 16 vCPUs (AMD EPYC)."]}}